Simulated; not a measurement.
{"material": "CdI₂ on GaSe", "family": "stacked monolayers of unlike semiconductors", "design": {"first": "GaSe", "second": "CdI2"}, "what": "The band offsets of one monolayer on another. The barrier for an electron is the second sheet's conduction edge less the first's, and for a hole the first's valence edge less the second's. Where a sheet's two faces are of different elements, the one named last faces the other sheet. A polar sheet's free structure may be given either way up. No sheet's stability was tested. Structures are Cartesian, in Å.", "method": "Each free sheet is relaxed in r²SCAN+rVV10 within its structure type, after a rough relaxation in PBEsol. Its band edges against the vacuum are HSE06's, with r²SCAN's shift by spin–orbit coupling. A slightly strained common cell, relaxed in r²SCAN+rVV10, adds the dipole that joining makes. It stands for a twisted or incommensurate stack, on which the spacing and binding depend. The sheets' mixing of states and screening of each other are left out, as are excitons, and an alloy is one ordered cell. All is in VASP, without spin polarisation.", "check_against_measurements": {"summary": "No barrier for electrons was scored against a measurement in this family. Five between dichalcogenides of Mo, W or Pt were missed by 0.07 eV on average (Baranowski 2017, Li 2021, Catanzaro 2023, Zhao 2024, Zhang 2025). The one that was found for another sheet, from MoS₂ into BN, is converted from two measurements for holes that disagree (Xing 2020, Huberich 2026), and the calculation is 1.3 eV under their mean. The barrier for holes failed its check, mostly through doubtful measurements that it missed by up to 2.8 eV, as from WSe₂ into SnS₂ (Zribi 2019). It was 0.4 to 0.5 eV too small into BN from three dichalcogenides (Ulstrup 2019, Sushko 2020, Magorrian 2022), and 0.4 too large from MoSe₂ into PbI₂ (Xiao 2020). From WS₂ into GaS it is 0.97 eV, against 0.58 for stoichiometric GaS and 0.92 for a sulphur-poor film (Lu 2021). The least change below is a guess from those misses. No binding energy was checked.", "properties": {"barrier for electrons": {"bar": "unchecked", "least_change_taken_as_resolved": "0.6 eV"}}, "failed": {"barrier for holes": "an error in a change of 1.12 eV, against a bar of 0.35 and 1.07 for predicting no change, mostly through three doubtful measurements among nine"}}, "caution": "Some of these results are doubtful; see the notes after them.", "first": {"name": "GaSe", "formula": "GaSe", "structure_type": "like GaSe, with pairs of bonded cations", "edges_against_the_facing_vacuum_eV": {"r2SCAN": {"valence": -6.069, "conduction": -3.491}, "HSE06": {"valence": -6.356, "conduction": -3.353}, "HSE06_with_spin_orbit_shift": {"valence": -6.333, "conduction": -3.35}}, "edges_in_this_cell's_zone": ["0.28 Å⁻¹ from Γ", "Γ"], "gap_eV": 2.983, "least_direct_gap_eV": 3.05, "vacuum_rise_from_far_to_facing_side_eV": 0.0, "before_relaxing": {"symbols": ["Se", "Ga", "Ga", "Se"], "cell": [[3.7268, 0.0, 0.0], [-1.8634, 3.227503, 0.0], [0.0, 0.0, 18.655148]], "positions": [[0.0, 2.151669, 7.0], [0.0, 0.0, 8.107574], [0.0, 0.0, 10.547574], [0.0, 2.151669, 11.655148]]}, "relaxed": {"symbols": ["Se", "Ga", "Ga", "Se"], "cell": [[3.751026, 0.0, 0.0], [-1.875513, 3.248484, 0.0], [0.0, 0.0, 18.760122]], "positions": [[-0.0, 2.165656, 7.0], [-0.0, 0.0, 8.164081], [-0.0, 0.0, 10.596041], [-0.0, 2.165656, 11.760122]]}}, "second": {"name": "CdI2", "formula": "CdI2", "structure_type": "octahedra, like CdI₂", "edges_against_the_facing_vacuum_eV": {"r2SCAN": {"valence": -6.634, "conduction": -3.728}, "HSE06": {"valence": -6.962, "conduction": -3.538}, "HSE06_with_spin_orbit_shift": {"valence": -6.631, "conduction": -3.515}}, "edges_in_this_cell's_zone": ["Γ", "M"], "gap_eV": 3.116, "least_direct_gap_eV": 3.469, "vacuum_rise_from_far_to_facing_side_eV": 0.0, "before_relaxing": {"symbols": ["I", "Cd", "I"], "cell": [[4.0469, 0.0, 0.0], [-2.02345, 3.504718, 0.0], [0.0, 0.0, 17.193598]], "positions": [[0.0, 2.336479, 7.0], [0.0, 0.0, 8.596799], [2.02345, 1.168239, 10.193598]]}, "relaxed": {"symbols": ["I", "Cd", "I"], "cell": [[4.252142, 0.0, 0.0], [-2.126071, 3.682463, 0.0], [0.0, 0.0, 17.452875]], "positions": [[-0.0, 2.454975, 7.0], [-0.0, 0.0, 8.726437], [2.126071, 1.227488, 10.452875]]}}, "alignment": "type II, with electrons in CdI₂ and holes in GaSe, 2.79 eV apart", "barriers_from_first_into_second_eV": {"electron": -0.197, "hole": 0.33}, "stack": {"principal_strains": [[-0.0091, -0.0091], [0.0094, 0.0094]], "spacing_A": 3.717, "rigid_binding_meV_per_A2": 10.41, "rise_of_second_sheet_by_the_dipole_eV": -0.032, "before_relaxing": {"symbols": ["Se", "Ga", "Ga", "Se", "Se", "Ga", "Ga", "Se", "Se", "Ga", "Ga", "Se", "Se", "Ga", "Ga", "Se", "I", "Cd", "I", "I", "Cd", "I", "I", "Cd", "I"], "cell": [[7.433805, 0.0, 0.0], [-3.716903, 6.437864, 0.0], [0.0, 0.0, 25.686997]], "positions": [[0.0, 2.145955, 7.0], [0.0, 0.0, 8.164081], [0.0, 0.0, 10.596041], [0.0, 2.145955, 11.760122], [-1.858451, 5.364887, 7.0], [-1.858451, 3.218932, 8.164081], [-1.858451, 3.218932, 10.596041], [-1.858451, 5.364887, 11.760122], [3.716903, 2.145955, 7.0], [3.716903, 0.0, 8.164081], [3.716903, 0.0, 10.596041], [3.716903, 2.145955, 11.760122], [1.858451, 5.364887, 7.0], [1.858451, 3.218932, 8.164081], [1.858451, 3.218932, 10.596041], [1.858451, 5.364887, 11.760122], [2.787935, 0.17, 18.686997], [4.026903, 2.315955, 16.96056], [1.548967, 2.315954, 15.234122], [-0.928967, 2.315955, 18.686997], [0.31, 4.46191, 16.96056], [-2.167935, 4.461909, 15.234122], [2.787935, 4.46191, 18.686997], [0.31, 0.17, 16.96056], [5.26587, 0.17, 15.234122]]}, "relaxed": {"symbols": ["Se", "Ga", "Ga", "Se", "Se", "Ga", "Ga", "Se", "Se", "Ga", "Ga", "Se", "Se", "Ga", "Ga", "Se", "I", "Cd", "I", "I", "Cd", "I", "I", "Cd", "I"], "cell": [[7.433805, 0.0, 0.0], [-3.716903, 6.437864, 0.0], [0.0, 0.0, 25.924724]], "positions": [[-0.000496, 2.146066, 7.00048], [-0.000565, 0.000266, 8.17651], [-0.001044, 0.001033, 10.602667], [-0.005507, 2.146003, 11.786482], [-1.858218, 5.365247, 7.001322], [-1.858883, 3.219092, 8.176807], [-1.859413, 3.217795, 10.604078], [-1.855897, 5.371402, 11.775499], [3.717069, 2.146379, 7.0], [3.717879, 0.000679, 8.176471], [3.718321, 0.002064, 10.603086], [3.718691, 2.146674, 11.792835], [1.858658, 5.363787, 7.000467], [1.858399, 3.217826, 8.17692], [1.858879, 3.217135, 10.604782], [1.859938, 5.357859, 11.781899], [2.787374, 0.169305, 18.922768], [4.027536, 2.31686, 17.210837], [1.554117, 2.316874, 15.496605], [-0.927193, 2.315939, 18.924724], [0.311068, 4.461509, 17.213261], [-2.171341, 4.452115, 15.507322], [2.786762, 4.462847, 18.924122], [0.308282, 0.169614, 17.215463], [5.263905, 0.178318, 15.500052]]}}, "notes_on_the_results": {"warnings": ["One barrier is too near zero for this method to settle the type of alignment."]}, "run_times": ["r²SCAN+rVV10 relaxation of a free sheet in VASP, on 9×9 k-points (4 atoms): 320 s on 16 vCPUs (AMD EPYC).", "r²SCAN and HSE06 bands of a free sheet in VASP, on 12×12 k-points, 2 runs (3 to 4 atoms): 135 to 232 s each on 16 vCPUs (AMD EPYC).", "r²SCAN bands of a free sheet with spin–orbit coupling in VASP, on 24×24 k-points, 2 runs (3 to 4 atoms): 272 to 278 s each on 16 vCPUs (AMD EPYC).", "r²SCAN+rVV10 relaxation of a free sheet in VASP, on 8×8 k-points (3 atoms): 350 s on 16 vCPUs (AMD EPYC).", "r²SCAN+rVV10 search for the stack's spacing in VASP, on 3×3 k-points (25 atoms): 866 s on 16 vCPUs (Intel Xeon).", "r²SCAN+rVV10 relaxation of the stack in VASP, on 3×3 k-points (25 atoms): 692 s on 16 vCPUs (AMD EPYC).", "r²SCAN+rVV10 energy and dipole of the stack in VASP, on 3×3 k-points (25 atoms): 384 s on 16 vCPUs (AMD EPYC).", "r²SCAN+rVV10 energy and dipole of the stack's lower sheet in VASP, on 3×3 k-points (16 atoms): 308 s on 16 vCPUs (AMD EPYC).", "r²SCAN+rVV10 energy and dipole of the stack's upper sheet in VASP, on 3×3 k-points (9 atoms): 295 s on 16 vCPUs (Intel Xeon)."]}